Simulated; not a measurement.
{"material": "RhGe on AlSb(001)", "family": "semiconductors under one contact", "design": {"semiconductor": "AlSb", "face": "(001)", "contact": "RhGe"}, "name": "RhGe on AlSb(001)", "semiconductor": "AlSb", "semiconductor_face": "(001)", "contact": "RhGe", "contact_structure": "MnP type", "contact_space_group": "Pnma", "spin": "none, so any magnetic order is left out", "terminating_element": null, "segregated_element": null, "method": "Periodic cells of alternating semiconductor and contact, each with two interfaces and its own orientation of the contact, which takes the strain. The learned potential PET-MAD chose each cell's endings and arrangement. Our DFT code then relaxed all but the semiconductor's middle in r²SCAN (PAW, 480 eV). A barrier joins r²SCAN's Fermi level to the bulk's HSE06 band edges through the electrostatic potential in that middle, with spin–orbit coupling in the valence edge. It and the interface energy are means of the cell's two interfaces. The interface energy is against the bulk semiconductor and the strained contact, whose strain energy is the learned potential's, at the chemical potentials given, and against the pure element for any added atoms. A relaxation has settled once its forces are under 0.12 eV/Å and the next step promises under 0.03 eV, or once they are under 0.35 eV/Å and two steps have gained under 0.03 eV.", "check_against_measurements": {"summary": "The calculated electron barriers were compared with 84 published values, for cleanly laid metals and a few silicides on 16 semiconductors, and their difference between two semiconductors under one contact was 0.42 eV off (root mean square), or 0.38 eV without two partly finished cases. Diamond, SiC, GaN and ZnO were then set aside, as their barriers had been 0.6 to 1.2 eV off in separate checks of changing the contact, and on the other eleven it was 0.30 eV off, against 0.58 eV for predicting none, with barriers that were 0.16 eV too low on average, and nearly 0.4 eV on ZnS, ZnTe and CdTe. The difference between two contacts on one III–V crystal was worse than predicting none, and so was that between two nitrides or other such compounds on Si or Ge. On Ge, counting a later comparison, six of the seven contacts that were calculated under 0.35 eV measure 0.49 to 0.60. The ordered alloys, InAs, GaSb, AlSb, AlP, BP, BAs, BeTe, CdSe, the polar faces of CdS, compound contacts on any of these but Si and Ge, hole barriers, interface energies and the effect of changing the face are unchecked.", "properties": {"electron barrier": {"bar": "missed, with an error in a change of 0.42 eV, against a bar of 0.40 and 1.50 for predicting no change, once two partly finished cases are counted", "least_change_taken_as_resolved": "0.45 eV"}}, "failed": {"a barrier's change between two contacts on one III–V crystal": "an error in a change of 0.22 eV, against a bar of 0.40 and 0.17 for predicting no change", "a barrier's change between two nitrides or other such compounds on Si or Ge": "an error in a change of 0.36 eV, against a bar of 0.40 and 0.26 for predicting no change"}}, "notes": ["every interface is clean and at 0 K; the search lets the outer 3 to 4 Å of each crystal mix, which for a reactive metal can take up most or all of the contact, as that may be only 11 Å thick", "the search is short and can miss the lowest arrangement, and the barriers have no image lowering or band bending", "the k-mesh is shifted to leave out the zone's centre, so states at a band's very edge aren't sampled; a negative barrier means that the Fermi level lies in the band, and its size is rough", "VASP supplied the band edges' small steps from the k-mesh to the true extrema, and the spin–orbit shift"], "caution": "Some of these results are doubtful; see the notes after them.", "electron_barrier_eV": 0.95, "hole_barrier_eV": 0.62, "hse06_band_gap_eV": 1.57, "interface_energy_J_per_m2": 0.26, "values_are": "means over the cells", "cells_without_a_result": 0, "barrier_standard_error_eV": 0.19, "barrier_standard_error_is": "from the difference between a cell's two interfaces", "chemical_potentials_against_the_elements_eV": {"Al": -0.27, "Sb": -0.27, "Rh": -0.56, "Ge": -0.56}, "cells": [{"contact_face": "(101)", "contact_strains_percent": [2.1, -1.4], "area_angstrom2": 114.6, "formula": "Al55Ge53Rh62Sb49", "electron_barrier_eV": 0.97, "hole_barrier_eV": 0.6, "interface_energy_J_per_m2": 0.36, "rough_electron_barriers_at_the_semiconductors_upper_and_lower_faces_from_the_field_in_its_middle_eV": [1.03, 0.92], "k_mesh": [4, 2, 1], "largest_force_eV_per_angstrom": 0.068, "relaxation_settled": true, "thickest_mixed_layer_angstrom": 0.7, "contact_atoms": 115, "contact_atoms_over_3.6_angstrom_from_the_semiconductors": 65, "structure_from_the_learned_potential": {"lattice_angstrom": [[8.74, 0.0, 0.0], [0.0, 13.11, 0.0], [1.51, 5.51, 40.933]], "species": ["Ge", "Ge", "Ge", "Ge", "Ge", "Ge", "Ge", "Ge", "Rh", "Rh", "Rh", "Rh", "Rh", "Rh", "Rh", "Rh", "Rh", "Rh", "Rh", "Rh", "Ge", "Rh", "Ge", "Ge", "Al", "Al", "Rh", "Al", "Rh", "Al", "Rh", "Al", "Al", "Sb", "Sb", "Sb", "Sb", "Sb", "Sb", "Al", "Al", "Al", "Al", "Al", "Al", "Sb", "Sb", "Sb", "Sb", "Sb", "Sb", "Al", "Al", "Al", "Al", "Al", "Al", "Sb", "Sb", "Sb", "Sb", "Sb", "Sb", "Al", "Al", "Al", "Al", "Al", "Al", "Sb", "Sb", "Sb", "Sb", "Sb", "Sb", "Al", "Al", "Al", "Al", "Al", "Al", "Sb", "Sb", "Sb", "Sb", "Sb", "Sb", "Al", "Al", "Al", "Al", "Al", "Al", "Sb", "Sb", "Sb", "Sb", "Sb", "Sb", "Al", "Al", "Al", "Al", "Al", "Al", "Sb", "Sb", "Sb", "Sb", "Sb", "Sb", "Al", "Al", "Al", "Al", "Al", "Al", "Sb", "Sb", "Sb", "Sb", "Sb", "Sb", "Al", "Al", "Sb", "Al", "Al", "Al", "Al", "Rh", "Rh", "Ge", "Rh", "Rh", "Rh", "Rh", "Ge", "Al", "Rh", "Rh", "Rh", "Rh", "Rh", "Rh", "Rh", "Rh", "Ge", "Ge", "Ge", "Ge", "Ge", "Ge", "Ge", "Ge", "Ge", "Ge", "Ge", "Ge", "Ge", "Ge", "Ge", "Ge", "Rh", "Rh", "Rh", "Rh", "Rh", "Rh", "Rh", "Rh", "Rh", "Rh", "Rh", "Rh", "Rh", "Rh", "Rh", "Rh", "Ge", "Ge", "Ge", "Ge", "Ge", "Ge", "Ge", "Ge", "Ge", "Ge", "Ge", "Ge", "Ge", "Ge", "Ge", "Ge", "Rh", "Rh", "Rh", "Rh", "Rh", "Rh", "Rh", "Rh", "Rh", "Rh", "Rh", "Rh", "Rh", "Rh", "Rh", "Rh", "Ge", "Ge", "Ge", "Ge", "Ge", "Ge", "Ge", "Ge"], "cartesian_positions_angstrom": [[6.721, 3.317, -14.765], [6.695, 13.069, -14.724], [6.727, 9.783, -14.794], [6.778, 6.549, -14.67], [2.938, 6.564, -14.382], [2.943, 9.756, -14.294], [2.95, 3.281, -14.217], [2.95, 13.098, -14.149], [0.525, 9.782, -14.125], [4.893, 5.044, -14.078], [0.501, 3.404, -14.068], [0.491, 6.529, -14.11], [4.881, 8.132, -14.08], [0.546, 13.006, -13.968], [4.794, 11.334, -13.965], [4.848, 1.602, -13.742], [2.52, 5.047, -12.43], [2.478, 8.127, -12.42], [6.882, 12.811, -12.357], [6.907, 3.581, -12.362], [8.621, 1.704, -12.402], [6.954, 9.686, -12.371], [0.054, 8.118, -12.314], [0.005, 11.299, -12.224], [0.101, 5.048, -12.125], [4.42, 3.554, -12.07], [6.857, 6.623, -12.062], [4.374, 12.826, -11.991], [2.375, 1.907, -12.03], [4.379, 6.604, -12.024], [2.456, 11.155, -12.018], [4.499, 9.659, -12.024], [6.185, 1.709, -11.222], [2.19, 0.004, -10.186], [2.112, 3.863, -10.14], [6.475, 8.506, -10.087], [2.143, 9.249, -10.093], [6.54, 4.8, -10.068], [6.511, 12.737, -9.705], [4.268, 4.362, -8.571], [8.686, 8.802, -8.561], [4.272, 8.76, -8.53], [8.72, 4.382, -8.529], [0.066, 13.111, -8.457], [4.232, 13.086, -8.424], [4.378, 2.209, -6.962], [4.33, 6.549, -7.004], [4.359, 10.89, -6.916], [-0.001, 2.211, -6.965], [0.044, 6.592, -7.009], [0.012, 10.921, -6.934], [6.555, 10.925, -5.408], [6.555, 2.185, -5.408], [6.555, 6.555, -5.408], [2.185, 10.925, -5.408], [2.185, 2.185, -5.408], [2.185, 6.555, -5.408], [6.555, 0.0, -3.863], [6.555, 4.37, -3.863], [6.555, 8.74, -3.863], [2.185, 0.0, -3.863], [2.185, 4.37, -3.863], [2.185, 8.74, -3.863], [0.0, 8.74, -2.318], [0.0, 13.11, -2.318], [0.0, 4.37, -2.318], [4.37, 8.74, -2.318], [4.37, 13.11, -2.318], [4.37, 4.37, -2.318], [0.0, 10.925, -0.772], [0.0, 2.185, -0.772], [0.0, 6.555, -0.772], [4.37, 10.925, -0.772], [4.37, 2.185, -0.772], [4.37, 6.555, -0.772], [2.185, 6.555, 0.772], [2.185, 10.925, 0.772], [2.185, 2.185, 0.772], [6.555, 6.555, 0.772], [6.555, 10.925, 0.772], [6.555, 2.185, 0.772], [2.185, 8.74, 2.318], [2.185, 0.0, 2.318], [2.185, 4.37, 2.318], [6.555, 8.74, 2.318], [6.555, 0.0, 2.318], [6.555, 4.37, 2.318], [4.37, 4.37, 3.863], [4.37, 8.74, 3.863], [4.37, 13.11, 3.863], [0.0, 4.37, 3.863], [0.0, 8.74, 3.863], [0.0, 13.11, 3.863], [4.37, 6.555, 5.408], [4.37, 10.925, 5.408], [4.37, 2.185, 5.408], [0.0, 6.555, 5.408], [0.0, 10.925, 5.408], [0.0, 2.185, 5.408], [6.56, 2.212, 6.948], [6.553, 6.556, 6.94], [6.544, 10.867, 6.902], [2.177, 2.236, 6.955], [2.197, 6.501, 6.99], [2.188, 10.961, 6.972], [6.534, 13.06, 8.38], [6.511, 8.73, 8.49], [2.203, 8.731, 8.47], [6.666, 4.399, 8.517], [2.123, 0.082, 8.519], [2.277, 4.328, 8.651], [4.403, 0.217, 9.939], [8.729, 8.588, 9.948], [8.625, 12.913, 10.015], [4.346, 8.826, 10.088], [4.55, 4.407, 10.147], [0.057, 4.261, 10.191], [3.85, 11.215, 11.437], [8.565, 10.693, 11.516], [8.301, 1.953, 11.583], [5.19, 2.22, 11.626], [8.73, 6.507, 11.588], [4.346, 6.663, 11.703], [6.118, 10.374, 12.548], [6.512, 6.76, 13.241], [2.241, 3.365, 13.541], [2.72, 10.405, 13.759], [2.708, 7.114, 13.756], [2.77, 0.422, 13.788], [7.095, 2.342, 14.029], [0.341, 0.847, 14.015], [4.793, 11.957, 14.047], [7.313, 12.303, 14.071], [0.335, 7.206, 14.115], [4.578, 2.088, 14.154], [0.321, 10.604, 14.131], [4.892, 8.828, 14.158], [7.388, 8.894, 14.442], [8.361, 5.051, 14.682], [2.263, 5.321, 15.632], [6.657, 6.898, 15.739], [2.388, 8.83, 15.7], [2.372, 12.063, 15.791], [6.712, 3.798, 15.897], [6.68, 0.693, 15.882], [2.305, 2.186, 15.907], [6.703, 10.666, 15.913], [4.245, 3.832, 15.932], [4.21, 7.022, 15.929], [4.274, 10.424, 16.033], [4.262, 0.54, 16.094], [0.462, 0.574, 16.472], [0.505, 10.462, 16.551], [0.542, 7.148, 16.517], [0.516, 3.764, 16.724], [7.133, 12.143, 17.755], [7.107, 2.233, 17.761], [7.134, 5.475, 17.695], [7.056, 8.749, 17.563], [3.38, 12.047, 18.263], [3.372, 2.243, 18.238], [3.323, 5.475, 18.123], [3.366, 8.74, 18.13], [5.247, 10.398, 18.366], [5.261, 0.601, 18.434], [5.224, 3.891, 18.38], [5.23, 7.078, 18.29], [0.914, 12.086, 18.377], [0.897, 2.09, 18.43], [0.9, 5.58, 18.366], [0.89, 8.776, 18.291], [2.884, 10.297, 20.068], [2.902, 0.615, 20.121], [2.874, 3.939, 20.105], [2.894, 7.12, 20.078], [7.275, 12.02, 20.142], [7.272, 2.266, 20.165], [7.263, 5.524, 20.122], [7.257, 8.718, 20.052], [0.401, 10.374, 20.225], [0.394, 0.56, 20.304], [0.417, 3.875, 20.251], [0.431, 7.153, 20.278], [5.41, 10.346, 20.798], [5.421, 0.594, 20.884], [5.396, 3.907, 20.814], [5.391, 7.123, 20.76], [3.295, 12.003, 21.834], [3.294, 2.26, 21.894], [3.312, 5.527, 21.962], [3.32, 8.728, 21.93], [8.321, 12.021, 22.452], [8.323, 2.235, 22.502], [8.286, 5.52, 22.486], [8.282, 8.746, 22.469], [1.445, 10.339, 22.573], [1.446, 0.569, 22.585], [1.443, 3.922, 22.636], [1.442, 7.137, 22.669], [5.822, 11.966, 22.598], [5.834, 2.316, 22.638], [5.818, 5.549, 22.664], [5.835, 8.702, 22.637], [7.83, 10.442, 24.335], [7.826, 0.518, 24.333], [7.807, 3.885, 24.392], [7.804, 7.133, 24.462], [3.441, 12.019, 24.276], [3.464, 2.225, 24.318], [3.466, 5.535, 24.417], [3.487, 8.751, 24.378], [5.361, 10.394, 24.501], [5.349, 0.57, 24.417], [5.338, 3.877, 24.554], [5.37, 7.132, 24.61], [1.58, 10.413, 24.987], [1.607, 0.567, 24.991], [1.598, 3.868, 25.06], [1.609, 7.136, 25.151]]}, "structure_relaxed_in_r2scan": {"lattice_angstrom": [[8.74, 0.0, 0.0], [0.0, 13.11, 0.0], [1.58, 5.511, 40.922]], "species": ["Ge", "Ge", "Ge", "Ge", "Ge", "Ge", "Ge", "Ge", "Rh", "Rh", "Rh", "Rh", "Rh", "Rh", "Rh", "Rh", "Rh", "Rh", "Rh", "Rh", "Ge", "Rh", "Ge", "Ge", "Al", "Al", "Rh", "Al", "Rh", "Al", "Rh", "Al", "Al", "Sb", "Sb", "Sb", "Sb", "Sb", "Sb", "Al", "Al", "Al", "Al", "Al", "Al", "Sb", "Sb", "Sb", "Sb", "Sb", "Sb", "Al", "Al", "Al", "Al", "Al", "Al", "Sb", "Sb", "Sb", "Sb", "Sb", "Sb", "Al", "Al", "Al", "Al", "Al", "Al", "Sb", "Sb", "Sb", "Sb", "Sb", "Sb", "Al", "Al", "Al", "Al", "Al", "Al", "Sb", "Sb", "Sb", "Sb", "Sb", "Sb", "Al", "Al", "Al", "Al", "Al", "Al", "Sb", "Sb", "Sb", "Sb", "Sb", "Sb", "Al", "Al", "Al", "Al", "Al", "Al", "Sb", "Sb", "Sb", "Sb", "Sb", "Sb", "Al", "Al", "Al", "Al", "Al", "Al", "Sb", "Sb", "Sb", "Sb", "Sb", "Sb", "Al", "Al", "Sb", "Al", "Al", "Al", "Al", "Rh", "Rh", "Ge", "Rh", "Rh", "Rh", "Rh", "Ge", "Al", "Rh", "Rh", "Rh", "Rh", "Rh", "Rh", "Rh", "Rh", "Ge", "Ge", "Ge", "Ge", "Ge", "Ge", "Ge", "Ge", "Ge", "Ge", "Ge", "Ge", "Ge", "Ge", "Ge", "Ge", "Rh", "Rh", "Rh", "Rh", "Rh", "Rh", "Rh", "Rh", "Rh", "Rh", "Rh", "Rh", "Rh", "Rh", "Rh", "Rh", "Ge", "Ge", "Ge", "Ge", "Ge", "Ge", "Ge", "Ge", "Ge", "Ge", "Ge", "Ge", "Ge", "Ge", "Ge", "Ge", "Rh", "Rh", "Rh", "Rh", "Rh", "Rh", "Rh", "Rh", "Rh", "Rh", "Rh", "Rh", "Rh", "Rh", "Rh", "Rh", "Ge", "Ge", "Ge", "Ge", "Ge", "Ge", "Ge", "Ge"], "cartesian_positions_angstrom": [[6.691, 3.314, -14.772], [6.667, 13.08, -14.736], [6.708, 9.79, -14.815], [6.76, 6.549, -14.678], [2.912, 6.568, -14.408], [2.932, 9.748, -14.339], [2.948, 3.291, -14.25], [2.92, 13.092, -14.171], [0.503, 9.778, -14.13], [4.859, 5.053, -14.102], [0.478, 3.404, -14.068], [0.464, 6.522, -14.115], [4.848, 8.128, -14.092], [0.503, 13.02, -13.984], [4.759, 11.336, -13.999], [4.804, 1.597, -13.752], [2.514, 5.066, -12.43], [2.501, 8.118, -12.43], [6.883, 12.773, -12.356], [6.891, 3.617, -12.366], [8.606, 1.719, -12.399], [6.968, 9.651, -12.385], [0.076, 8.094, -12.306], [0.013, 11.28, -12.224], [0.101, 5.069, -12.129], [4.41, 3.572, -12.116], [6.863, 6.634, -12.032], [4.378, 12.792, -12.034], [2.37, 1.958, -11.988], [4.414, 6.594, -12.065], [2.467, 11.123, -12.008], [4.52, 9.676, -12.074], [6.144, 1.696, -11.308], [2.194, 0.007, -10.208], [2.148, 3.899, -10.13], [6.507, 8.518, -10.088], [2.177, 9.216, -10.1], [6.566, 4.779, -10.062], [6.502, 12.781, -9.696], [4.3, 4.37, -8.564], [8.711, 8.804, -8.563], [4.299, 8.747, -8.523], [8.739, 4.368, -8.522], [0.069, 13.119, -8.474], [4.225, 13.098, -8.427], [4.374, 2.21, -6.954], [4.336, 6.547, -6.982], [4.356, 10.898, -6.921], [0.005, 2.202, -6.953], [0.046, 6.589, -7.004], [0.012, 10.93, -6.94], [6.555, 10.925, -5.408], [6.555, 2.185, -5.408], [6.555, 6.555, -5.408], [2.185, 10.925, -5.408], [2.185, 2.185, -5.408], [2.185, 6.555, -5.408], [6.555, 0.0, -3.863], [6.555, 4.37, -3.863], [6.555, 8.74, -3.863], [2.185, 0.0, -3.863], [2.185, 4.37, -3.863], [2.185, 8.74, -3.863], [0.0, 8.74, -2.318], [0.0, 13.11, -2.318], [0.0, 4.37, -2.318], [4.37, 8.74, -2.318], [4.37, 13.11, -2.318], [4.37, 4.37, -2.318], [0.0, 10.925, -0.772], [0.0, 2.185, -0.772], [0.0, 6.555, -0.772], [4.37, 10.925, -0.772], [4.37, 2.185, -0.772], [4.37, 6.555, -0.772], [2.185, 6.555, 0.772], [2.185, 10.925, 0.772], [2.185, 2.185, 0.772], [6.555, 6.555, 0.772], [6.555, 10.925, 0.772], [6.555, 2.185, 0.772], [2.185, 8.74, 2.318], [2.185, 0.0, 2.318], [2.185, 4.37, 2.318], [6.555, 8.74, 2.318], [6.555, 0.0, 2.318], [6.555, 4.37, 2.318], [4.37, 4.37, 3.863], [4.37, 8.74, 3.863], [4.37, 13.11, 3.863], [0.0, 4.37, 3.863], [0.0, 8.74, 3.863], [0.0, 13.11, 3.863], [4.37, 6.555, 5.408], [4.37, 10.925, 5.408], [4.37, 2.185, 5.408], [0.0, 6.555, 5.408], [0.0, 10.925, 5.408], [0.0, 2.185, 5.408], [6.558, 2.209, 6.954], [6.554, 6.55, 6.943], [6.545, 10.867, 6.908], [2.18, 2.226, 6.964], [2.199, 6.5, 6.99], [2.193, 10.952, 6.974], [6.536, 13.058, 8.383], [6.524, 8.724, 8.484], [2.221, 8.726, 8.464], [6.65, 4.398, 8.519], [2.141, 0.067, 8.525], [2.26, 4.326, 8.645], [4.414, 0.153, 9.973], [8.75, 8.595, 9.949], [8.633, 12.917, 10.011], [4.364, 8.785, 10.089], [4.533, 4.385, 10.16], [0.038, 4.274, 10.196], [3.85, 11.11, 11.432], [8.608, 10.703, 11.518], [8.28, 1.952, 11.564], [5.188, 2.185, 11.632], [8.745, 6.532, 11.582], [4.326, 6.651, 11.729], [6.188, 10.402, 12.607], [6.535, 6.778, 13.228], [2.226, 3.361, 13.553], [2.639, 10.429, 13.782], [2.664, 7.086, 13.779], [2.728, 0.424, 13.831], [7.052, 2.361, 14.044], [0.305, 0.91, 14.001], [4.748, 11.91, 14.024], [7.287, 12.358, 14.081], [0.288, 7.186, 14.138], [4.546, 2.074, 14.16], [0.25, 10.638, 14.145], [4.886, 8.832, 14.145], [7.377, 8.89, 14.506], [8.304, 5.058, 14.732], [2.235, 5.311, 15.652], [6.634, 6.896, 15.762], [2.414, 8.801, 15.705], [2.382, 12.078, 15.81], [6.667, 3.8, 15.909], [6.676, 0.704, 15.902], [2.293, 2.193, 15.906], [6.675, 10.696, 15.897], [4.225, 3.861, 15.95], [4.189, 7.005, 15.95], [4.248, 10.424, 16.051], [4.248, 0.557, 16.117], [0.451, 0.598, 16.474], [0.504, 10.479, 16.557], [0.565, 7.141, 16.547], [0.494, 3.754, 16.722], [7.125, 12.148, 17.752], [7.116, 2.251, 17.772], [7.148, 5.478, 17.702], [7.073, 8.775, 17.561], [3.397, 12.057, 18.266], [3.366, 2.254, 18.246], [3.325, 5.479, 18.132], [3.374, 8.731, 18.123], [5.247, 10.386, 18.349], [5.27, 0.64, 18.429], [5.218, 3.896, 18.388], [5.228, 7.071, 18.289], [0.897, 12.11, 18.358], [0.888, 2.093, 18.443], [0.89, 5.549, 18.382], [0.888, 8.797, 18.275], [2.892, 10.292, 20.051], [2.903, 0.597, 20.111], [2.876, 3.962, 20.106], [2.898, 7.129, 20.075], [7.27, 12.023, 20.135], [7.271, 2.245, 20.177], [7.262, 5.531, 20.134], [7.261, 8.734, 20.059], [0.401, 10.388, 20.233], [0.399, 0.561, 20.325], [0.405, 3.869, 20.287], [0.424, 7.158, 20.279], [5.398, 10.347, 20.792], [5.393, 0.597, 20.89], [5.384, 3.909, 20.819], [5.381, 7.122, 20.752], [3.34, 12.002, 21.825], [3.316, 2.257, 21.874], [3.328, 5.539, 21.958], [3.34, 8.736, 21.924], [8.329, 12.027, 22.427], [8.343, 2.227, 22.483], [8.299, 5.522, 22.471], [8.293, 8.76, 22.444], [1.468, 10.354, 22.553], [1.467, 0.556, 22.58], [1.46, 3.926, 22.625], [1.448, 7.144, 22.657], [5.837, 11.96, 22.589], [5.843, 2.331, 22.638], [5.819, 5.556, 22.663], [5.832, 8.68, 22.625], [7.863, 10.432, 24.323], [7.854, 0.52, 24.328], [7.83, 3.88, 24.381], [7.819, 7.146, 24.454], [3.458, 12.005, 24.274], [3.47, 2.217, 24.309], [3.472, 5.54, 24.413], [3.495, 8.768, 24.371], [5.383, 10.386, 24.481], [5.365, 0.568, 24.383], [5.338, 3.886, 24.544], [5.367, 7.136, 24.6], [1.586, 10.417, 24.976], [1.615, 0.564, 24.989], [1.606, 3.865, 25.055], [1.616, 7.147, 25.143]]}}, {"contact_face": "(110)", "contact_strains_percent": [-3.8, -5.8], "area_angstrom2": 38.2, "formula": "Al19Ge15Rh20Sb16", "electron_barrier_eV": 0.92, "hole_barrier_eV": 0.65, "interface_energy_J_per_m2": 0.16, "rough_electron_barriers_at_the_semiconductors_upper_and_lower_faces_from_the_field_in_its_middle_eV": [1.3, 0.54], "k_mesh": [4, 4, 1], "largest_force_eV_per_angstrom": 0.076, "relaxation_settled": true, "thickest_mixed_layer_angstrom": 1.4, "contact_atoms": 35, "contact_atoms_over_3.6_angstrom_from_the_semiconductors": 17, "structure_from_the_learned_potential": {"lattice_angstrom": [[4.37, 4.37, 0.0], [-4.37, 4.37, 0.0], [-3.142, -0.765, 38.379]], "species": ["Rh", "Rh", "Ge", "Ge", "Rh", "Rh", "Al", "Ge", "Rh", "Rh", "Al", "Al", "Sb", "Sb", "Al", "Al", "Sb", "Sb", "Al", "Al", "Sb", "Sb", "Al", "Al", "Sb", "Sb", "Al", "Al", "Sb", "Sb", "Al", "Al", "Sb", "Sb", "Al", "Al", "Sb", "Sb", "Al", "Al", "Sb", "Sb", "Rh", "Rh", "Al", "Al", "Rh", "Rh", "Ge", "Rh", "Ge", "Rh", "Ge", "Ge", "Rh", "Rh", "Ge", "Ge", "Rh", "Rh", "Ge", "Ge", "Rh", "Rh", "Ge", "Ge", "Rh", "Rh", "Ge", "Ge"], "cartesian_positions_angstrom": [[0.928, 3.545, -15.175], [-3.352, 3.634, -15.103], [-2.328, 5.882, -14.413], [-1.244, 3.412, -13.886], [-0.092, 5.6, -13.673], [-0.175, 1.268, -13.545], [1.984, 4.384, -13.094], [0.127, 7.788, -12.708], [-2.064, 6.66, -11.814], [2.1, 6.561, -11.773], [-0.022, 5.537, -11.256], [0.041, 1.861, -11.206], [-2.238, 4.295, -10.187], [2.214, 4.268, -10.088], [-0.04, 4.359, -8.499], [-4.338, 4.383, -8.466], [-0.001, 2.191, -6.957], [0.002, 6.546, -6.976], [-2.185, 2.185, -5.408], [2.185, 2.185, -5.408], [-2.185, 4.37, -3.863], [2.185, 4.37, -3.863], [0.0, 0.0, -2.318], [0.0, 4.37, -2.318], [0.0, 2.185, -0.772], [0.0, 6.555, -0.772], [2.185, 6.555, 0.772], [2.185, 2.185, 0.772], [-2.185, 4.37, 2.318], [2.185, 4.37, 2.318], [0.0, 0.0, 3.863], [0.0, 4.37, 3.863], [0.0, 2.185, 5.408], [0.0, 6.555, 5.408], [-2.161, 2.196, 6.996], [2.159, 2.162, 6.92], [2.27, 4.296, 8.452], [-2.207, 4.432, 8.55], [0.132, 4.841, 9.99], [0.005, 8.354, 10.27], [-1.178, 2.236, 11.147], [-2.012, 6.465, 11.66], [0.625, 6.49, 11.819], [3.172, 4.393, 12.598], [0.369, 4.189, 12.731], [-3.149, 4.247, 13.151], [-1.327, 2.636, 13.773], [-1.278, 5.79, 14.041], [3.64, 4.749, 14.978], [1.395, 3.846, 14.919], [0.913, 6.262, 14.939], [-2.723, 4.115, 15.658], [-0.58, 2.971, 16.149], [-2.326, 6.411, 16.46], [-0.183, 5.255, 16.924], [-0.171, 0.876, 17.326], [0.806, 7.433, 17.72], [1.898, 5.016, 18.17], [-1.344, 2.925, 18.642], [-1.41, 7.218, 18.634], [0.766, 1.868, 19.358], [-1.096, 5.094, 19.672], [-3.358, 4.011, 20.178], [1.031, 4.035, 20.301], [2.103, 6.266, 20.749], [3.227, 3.804, 21.223], [-0.109, 1.625, 21.815], [-0.125, 6.034, 21.788], [-2.326, 5.004, 22.273], [0.037, 3.841, 22.782]]}, "structure_relaxed_in_r2scan": {"lattice_angstrom": [[4.37, 4.37, 0.0], [-4.37, 4.37, 0.0], [-3.223, -0.717, 38.339]], "species": ["Rh", "Rh", "Ge", "Ge", "Rh", "Rh", "Al", "Ge", "Rh", "Rh", "Al", "Al", "Sb", "Sb", "Al", "Al", "Sb", "Sb", "Al", "Al", "Sb", "Sb", "Al", "Al", "Sb", "Sb", "Al", "Al", "Sb", "Sb", "Al", "Al", "Sb", "Sb", "Al", "Al", "Sb", "Sb", "Al", "Al", "Sb", "Sb", "Rh", "Rh", "Al", "Al", "Rh", "Rh", "Ge", "Rh", "Ge", "Rh", "Ge", "Ge", "Rh", "Rh", "Ge", "Ge", "Rh", "Rh", "Ge", "Ge", "Rh", "Rh", "Ge", "Ge", "Rh", "Rh", "Ge", "Ge"], "cartesian_positions_angstrom": [[0.947, 3.516, -15.134], [-3.37, 3.6, -15.091], [-2.33, 5.828, -14.491], [-1.232, 3.421, -13.884], [-0.096, 5.602, -13.655], [-0.194, 1.276, -13.568], [2.001, 4.404, -13.09], [0.145, 7.804, -12.725], [-2.067, 6.679, -11.805], [2.097, 6.586, -11.756], [-0.024, 5.577, -11.248], [0.039, 1.864, -11.219], [-2.216, 4.31, -10.164], [2.193, 4.278, -10.071], [-0.027, 4.36, -8.483], [-4.336, 4.392, -8.471], [-0.005, 2.191, -6.944], [0.0, 6.556, -6.968], [-2.185, 2.185, -5.408], [2.185, 2.185, -5.408], [-2.185, 4.37, -3.863], [2.185, 4.37, -3.863], [0.0, 0.0, -2.318], [0.0, 4.37, -2.318], [0.0, 2.185, -0.772], [0.0, 6.555, -0.772], [2.185, 6.555, 0.772], [2.185, 2.185, 0.772], [-2.185, 4.37, 2.318], [2.185, 4.37, 2.318], [0.0, 0.0, 3.863], [0.0, 4.37, 3.863], [0.0, 2.185, 5.408], [0.0, 6.555, 5.408], [-2.16, 2.202, 6.993], [2.158, 2.171, 6.91], [2.25, 4.302, 8.469], [-2.228, 4.442, 8.55], [0.102, 4.834, 9.987], [0.001, 8.373, 10.252], [-1.102, 2.243, 11.168], [-1.938, 6.456, 11.727], [0.691, 6.508, 11.809], [3.182, 4.41, 12.604], [0.41, 4.192, 12.696], [-3.121, 4.24, 13.178], [-1.274, 2.652, 13.797], [-1.151, 5.703, 14.061], [3.682, 4.719, 14.982], [1.44, 3.814, 14.894], [0.984, 6.234, 15.024], [-2.676, 4.11, 15.671], [-0.539, 2.954, 16.175], [-2.305, 6.404, 16.506], [-0.173, 5.213, 16.949], [-0.176, 0.832, 17.317], [0.833, 7.406, 17.707], [1.924, 5.024, 18.21], [-1.328, 2.902, 18.658], [-1.381, 7.222, 18.645], [0.801, 1.886, 19.317], [-1.161, 5.07, 19.675], [-3.417, 4.011, 20.114], [0.991, 4.046, 20.255], [2.025, 6.276, 20.751], [3.182, 3.852, 21.217], [-0.149, 1.671, 21.736], [-0.201, 6.066, 21.738], [-2.392, 5.012, 22.224], [-0.034, 3.867, 22.711]]}}], "notes_on_the_results": {"notes": ["the chemical potentials given are in the middle of the range that the two crystals allow; the search could add or remove atoms at those, as if from a reservoir, and the interface energy includes what that gained; had the two crystals been their only source, with pure elements left over, the same cells would give about 0.9 J/m², or less if those elements reacted in turn", "the learned potential has this contact's own cell up to 4% from r²SCAN's, so its choice of cells, and the strain energy that the interface energy rests on, are less sure"]}, "run_times": ["structure search with the learned potential PET-MAD, 3 runs (70 to 219 atoms): 393 to 1,481 s each on 16 vCPUs (AMD EPYC).", "r²SCAN relaxation in our DFT code (219 atoms): 376 s on 60 vCPUs (AMD EPYC).", "r²SCAN single point in our DFT code (219 atoms): 729 s on 60 vCPUs (AMD EPYC).", "r²SCAN relaxation in our DFT code (70 atoms): 44 s on 16 vCPUs (AMD EPYC).", "r²SCAN single point in our DFT code (70 atoms): 44 s on 16 vCPUs (AMD EPYC)."]}